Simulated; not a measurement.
{"series": "P on In's site in different crystals, at a charge of +2, as a scatterer of heat", "what_changes": "the host, in order of its own conductivity", "about": "These values are gathered from the members' own records, and the series may have further members that aren't given here. A pair of members is compared in the methods that have both. The methods disagree on it if two put it in opposite orders, each by more than any stated margin, and it's otherwise too close to tell if one is within that margin. Signs are counted likewise. A percentage is null where the mean size is within the margin. Agreement between methods doesn't show that they're right.", "quantities": [{"quantity": "the thermal resistivity that 1e20 defects per cm³ add at 300 K, in m K/kW", "methods_and_checks": ["Each value is from VASP's force constants in that method, our T-matrix for one defect, and phono3py's Boltzmann equation, with our own sum over the three lowest branches. HSE06 and PBEsol take part of their force constants from r²SCAN, so the three aren't independent. Scattering by free carriers is left out, and for dopants that give them the measured added resistivity is typically four times r²SCAN's. For other impurities r²SCAN's is typically off by a factor of 1.6, either way. Both missed our pass mark of 1.5. Defects nearly always lower the conductivity, so the tally of signs says little here."], "members": [{"member": "In2O3", "note": "It's at 24d (0.2838, 0, 0.25).", "r²SCAN": 49.3, "HSE06": 49.6, "PBEsol": 51.1}, {"member": "ordered InGaZnO4", "r²SCAN": 10.2, "HSE06": 11.9, "PBEsol": 10.4}, {"member": "InAs", "r²SCAN": 18.1, "HSE06": 16.2, "PBEsol": 20.6}, {"member": "InN", "r²SCAN": 10.6, "HSE06": 9.86, "PBEsol": 10.5}], "agreement": {"all methods": {"on_each_member's_sign": {"agree": 4, "disagree": 0}, "on_each_pair's_order": {"agree": 5, "disagree": 1}}, "HSE06 against r²SCAN": {"on_each_member's_sign": {"agree": 4, "disagree": 0}, "on_each_pair's_order": {"agree": 5, "disagree": 1}, "mean_difference": -0.16, "mean_absolute_difference_as_percent_of_the_mean_size": 5.3, "mean_absolute_difference_in_changes_between_members_as_percent_of_their_mean_size": 9.5}, "PBEsol against r²SCAN": {"on_each_member's_sign": {"agree": 4, "disagree": 0}, "on_each_pair's_order": {"agree": 6, "disagree": 0}, "mean_difference": 1.1, "mean_absolute_difference_as_percent_of_the_mean_size": 5.2, "mean_absolute_difference_in_changes_between_members_as_percent_of_their_mean_size": 7.5}}}, {"quantity": "the fall in the conductivity, as a mean over directions, at 300 K with 1e20 defects per cm³, in per cent", "methods_and_checks": ["Each value is from VASP's force constants in that method, our T-matrix for one defect, and phono3py's Boltzmann equation, with our own sum over the three lowest branches. HSE06 and PBEsol take part of their force constants from r²SCAN, so the three aren't independent. Scattering by free carriers is left out, and for dopants that give them the measured added resistivity is typically four times r²SCAN's. For other impurities r²SCAN's is typically off by a factor of 1.6, either way. Both missed our pass mark of 1.5. Defects nearly always lower the conductivity, so the tally of signs says little here."], "members": [{"member": "In2O3", "note": "It's at 24d (0.2838, 0, 0.25).", "r²SCAN": 38.8, "HSE06": 37.9, "PBEsol": 38.4}, {"member": "ordered InGaZnO4", "r²SCAN": 20.1, "HSE06": 23.2, "PBEsol": 19.5}, {"member": "InAs", "r²SCAN": 31.5, "HSE06": 31.6, "PBEsol": 30.8}, {"member": "InN", "r²SCAN": 54.6, "HSE06": 55.7, "PBEsol": 53.3}], "agreement": {"margin": 1.0, "all methods": {"on_each_member's_sign": {"agree": 4, "disagree": 0}, "on_each_pair's_order": {"agree": 6, "disagree": 0}}, "HSE06 against r²SCAN": {"on_each_member's_sign": {"agree": 4, "disagree": 0}, "on_each_pair's_order": {"agree": 6, "disagree": 0}, "mean_difference": 0.85, "mean_absolute_difference_as_percent_of_the_mean_size": 3.6, "mean_absolute_difference_in_changes_between_members_as_percent_of_their_mean_size": 11.7}, "PBEsol against r²SCAN": {"on_each_member's_sign": {"agree": 4, "disagree": 0}, "on_each_pair's_order": {"agree": 6, "disagree": 0}, "mean_difference": -0.75, "mean_absolute_difference_as_percent_of_the_mean_size": 2.1, "mean_absolute_difference_in_changes_between_members_as_percent_of_their_mean_size": 2.5}}}, {"quantity": "the guest's mean stiffness against being moved alone, as a change in per cent from that of the atom that it replaces", "methods_and_checks": ["Each value is from VASP's force constants in that method, our T-matrix for one defect, and phono3py's Boltzmann equation, with our own sum over the three lowest branches. HSE06 and PBEsol take part of their force constants from r²SCAN, so the three aren't independent. Scattering by free carriers is left out, and for dopants that give them the measured added resistivity is typically four times r²SCAN's. For other impurities r²SCAN's is typically off by a factor of 1.6, either way. Both missed our pass mark of 1.5."], "members": [{"member": "In2O3", "note": "It's at 24d (0.2838, 0, 0.25).", "r²SCAN": 214.0, "HSE06": 229.0, "PBEsol": 205.0}, {"member": "ordered InGaZnO4", "r²SCAN": 45.0, "HSE06": 61.0, "PBEsol": 51.0}, {"member": "InAs", "r²SCAN": 18.0, "HSE06": 29.0, "PBEsol": 20.0}, {"member": "InN", "r²SCAN": 108.0, "HSE06": 114.0, "PBEsol": 109.0}], "agreement": {"margin": 2.0, "all methods": {"on_each_member's_sign": {"agree": 4, "disagree": 0}, "on_each_pair's_order": {"agree": 6, "disagree": 0}}, "HSE06 against r²SCAN": {"on_each_member's_sign": {"agree": 4, "disagree": 0}, "on_each_pair's_order": {"agree": 6, "disagree": 0}, "mean_difference": 12.0, "mean_absolute_difference_as_percent_of_the_mean_size": 12.5, "mean_absolute_difference_in_changes_between_members_as_percent_of_their_mean_size": 5.2}, "PBEsol against r²SCAN": {"on_each_member's_sign": {"agree": 4, "disagree": 0}, "on_each_pair's_order": {"agree": 6, "disagree": 0}, "mean_difference": 0.0, "mean_absolute_difference_as_percent_of_the_mean_size": 4.7, "mean_absolute_difference_in_changes_between_members_as_percent_of_their_mean_size": 7.1}}}]}